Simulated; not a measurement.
{"formula": "LiInS2", "space_group": "Pna2_1", "property": "an insulator's quasiparticle gap, as photoemission measures it", "method": {"name": "G₀W₀, starting from the crystal as relaxed in r²SCAN", "program": "dft", "settings": {"start": "PBE"}, "as_run": ["G₀W₀ from PBE, by the DFT code, on the structure that r²SCAN relaxed in the DFT code, with the screening's full dependence on frequency and without spin–orbit coupling or phonons."], "by_quantity": ["band gap, least direct gap: G₀W₀ from PBE"], "in_general": "One step of many-body perturbation theory corrects a starting functional's band edges for screened exchange and correlation. Excitons, phonons and spin–orbit coupling, which usually lower absorption edges, are left out. Started from r²SCAN it averaged 0.1 eV above 24 simple solids' measured gaps, and started from HSE06 0.3, scattering by 0.2. From r²SCAN, shallow filled d levels left gaps too narrow, by 1.4 eV in CuCl and 0.5 in ZnO, probably partly because our basis is incomplete. The DFT code calculates the quasiparticle levels. Our own scripts extrapolate them in plane waves and k-points, interpolate the corrections onto the crystal's denser bands, and for heavy atoms may estimate spin–orbit coupling from its effect in r²SCAN.", "caveats": ["One step of GW depends on its start. From PBE it usually leaves gaps too narrow, most with shallow filled d levels, or where it more than doubles PBE's gap."]}, "notes": ["G₀W₀ from PBE, by the DFT code, on the structure that r²SCAN relaxed in the DFT code, with the screening's full dependence on frequency and without spin–orbit coupling or phonons."], "values": {"band_gap_by_G₀W₀_from_PBE_in_eV": 3.63, "least_direct_gap_by_G₀W₀_from_PBE_in_eV": 3.63, "excess_of_the_least_direct_gap_over_the_band_gap_by_G₀W₀_from_PBE_in_eV": 0}, "structure": {"cell": {"a": 6.934, "b": 8.095, "c": 6.527}, "sites": [["Li", "4a", 0.0852, 0.1242, 0], ["In", "4a", 0.0812, 0.6256, 0.0019], ["S", "4a", 0.081, 0.6279, 0.3818], ["S", "4a", 0.083, 0.1231, 0.3751]], "relaxed_in": "r²SCAN", "starting_structure": "a measured one from the Crystallography Open Database"}, "notes_on_the_results": {"notes": ["Band gap by G₀W₀: 3.63 eV, direct, at Γ.", "In PBE, G₀W₀'s two edge states lie 2.30 eV apart. With bare exact exchange in place of PBE's exchange and correlation they would lie 9.1 eV apart, so screening takes back 5.5 eV. The quasiparticles' weights Z are 0.75 at the top and 0.79 at the bottom.", "Convergence: 16 k-points, with the screening and the empty bands cut off at 100 eV, give an unconverged 3.52 eV. Extrapolating the mesh, from 8 and 16 points, changes that by +0.02 eV. Extrapolating the basis, by runs with harder PAW files and cutoffs of up to 260 eV on a coarser mesh, and by a remainder that is fitted to higher cutoffs in small cells, changes it by +0.08 eV. The numerical error is about ±0.06 eV, mostly from the basis.", "Spin–orbit coupling narrows r²SCAN's gap by 0.02 eV."], "on_the_method": {"caveats": ["The numerical error is about ±0.06 eV, mostly from the basis."], "uncertainty_of_the_calculation": {"band gap": "0.06 eV"}}}, "run_times": {"this_calculation": ["G₀W₀@PBE quasiparticle energies with their ground state, 4 runs (16 atoms): from 37 s (2 k-points, 888 bands, 100 eV screening cutoff) to 17 min (2 k-points, 1,835 bands, 165 eV screening cutoff) on 4 vCPUs (AMD EPYC), summing to 23 min.", "G₀W₀@PBE quasiparticle energies with their ground state, 2 runs (16 atoms): 5.0 min (16 k-points, 888 bands, 100 eV screening cutoff) and 20 min (2 k-points, 3,560 bands, 260 eV screening cutoff) on 16 vCPUs (AMD EPYC).", "r²SCAN single point with band energies (16 atoms, 36 k-points, bands at 2 k-points): 7 s on 4 vCPUs (AMD EPYC).", "r²SCAN+SOC single point with band energies (16 atoms, 36 k-points, with a search for the band edges over many further k-points): 11 s on 16 vCPUs (AMD EPYC).", "Together these used 8.3 vCPU-hours."]}}